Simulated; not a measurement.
{"material": "amorphous SiO₂/largely crystalline HfO₂ with an oxide layer of 50% Dy and 50% In, at 3.6×10¹⁴ cations/cm²", "family": "thinner and thicker dipole layers between amorphous silica and largely crystalline hafnia", "design": {"dopant": "Dy", "codopant": "In", "share": 50, "cations": 4}, "added_cations_1e14_per_cm2": {"Dy": 1.81, "In": 1.81}, "method": "Learned potentials made this structure. NEP89 quenched the two films, and PET-MAD relaxed them, and then, with every mass set to 25 u, melted the middle of the stack at 5000 K, held it at 3200 K for 4.5 ps, cooled it to 1400 K in 9 ps and then to 100 K, and relaxed it. r²SCAN in our DFT code at 500 eV (PAW, Γ point, dipole correction) then relaxed it for up to 12 steps, towards 0.12 eV/Å. Atoms tagged 0 stayed where the potentials put them, and those tagged 2 moved as one body. The undoped stacks' and crystalline oxides' values were calculated beforehand in our DFT code, with the same PAW files. A threshold shift is the vacuum step of a blank, which is the same stack with a layer of HfO₂, less this stack's. The learned potential is poor for open 4f shells, so it melted Y in place of Dy, and only the DFT relaxation tells the two apart. There Dy is trivalent, with its 4f electrons held in the core, so their levels are left out of the gap. The blank's layer has as many cations as this one. What HSE06 adds to the blank is taken from a blank with eight. No cell was tested for whether bonds still join the silica to the hafnia.", "check_against_measurements": "At this dose the method failed its check. With La, Al and Y, mean shifts from the blank were 0.165 V off, where predicting no shift gives 0.166, though the three came out in the measured order. From the stack with no layer, which wasn't the check's zero, they were 0.05 V off. The measured values were interpolated or scaled from other doses, and the other elements and quantities are unchecked at this one. Measured with Dy alone, in other stacks: about −0.25 V from a 1 nm cap, of which an unknown share reached the interface (Van Elshocht et al., Journal of Vacuum Science and Technology B 27, 209, 2009). No measured shift was compared for In.", "limits": "There is no silicon channel, gate metal or fixed charge, and the layer was put at the interface by hand. The potentials have no explicit long-range electrostatics. PET-MAD's energies favour large dipoles more than r²SCAN's do, so it probably exaggerates differences between layers. The slab's free faces can set its gap. The melt's height is fixed by an assumed volume for each oxide, which the added thickness mostly repeats.", "note": "This is one small glass. Its step scatters from glass to glass by 0.6 to 1.2 V, depending on the layer, so only the mean of many is a prediction. A state's shares are as our DFT code divides it among the atoms, and another division would give other shares.", "caution": "Some of these results are doubtful; see the notes after them.", "zero_of_the_shifts": "The blank only adds HfO₂ to HfO₂, which should shift nothing, yet its vacuum step lies 0.21 ± 0.05 V from that of the stack with no layer, for an unknown cause. So the zero of these shifts is unsure by about that much, and those from the blank were mostly more negative than the measured ones. This layer's mean shift is negative from the blank and positive from the stack with no layer, so the calculation doesn't show which way it moves a threshold.", "threshold_shift_of_all_cells_V": {"mean": -0.118, "standard_error": 0.064, "cells": 128, "mean_from_the_stack_with_no_layer": 0.095}, "r2SCAN": {"vacuum_step_hafnia_less_silica_eV": -1.153, "slab_gap_eV": 4.234, "highest_filled_state_shares": {"O": 0.95, "Si": 0.01, "Hf": 0.03, "In": 0.0, "Dy": 0.01}, "lowest_empty_state_shares": {"O": 0.56, "Si": 0.03, "Hf": 0.2, "In": 0.18, "Dy": 0.04}, "threshold_shift_V": 0.07, "largest_force_left_eV_per_angstrom": 0.085, "dopants": {"Dy": {"effective_coordination_number": 4.62, "oxygen_bond_angstrom": 2.247, "share_of_its_oxygens_on_Si": 0.2, "share_of_its_oxygens_on_Hf": 0.9}, "In": {"effective_coordination_number": 4.75, "oxygen_bond_angstrom": 2.118, "share_of_its_oxygens_on_Si": 0.22, "share_of_its_oxygens_on_Hf": 0.67}}, "Si_O_Si_bridges": 42, "oxygens_on_one_Si": 12, "O_O_bonds": 0}, "structure_from_the_learned_potentials": {"cell_angstrom": [10.5, 10.5, 28.0], "elements": "O O Si Si Si Si O Si O O O Si O O O O O O O O Si Si Si Si O O O O O O O Si O O O O O O Si O Si O O O Si Si Si Si O O Si Si Si O O O Si O O O O O O Si Si Si O O O O O O Hf O O O Hf O Hf O O Hf Hf O Hf O O O O Hf O Hf Hf O O O O O O O O O O O O O O O O Hf O O Hf Hf O Hf O O O O Hf Hf Hf O Hf Hf Hf Hf O O O O O O Hf O O O O Hf Hf O O Hf O O O In O Dy In Dy O O", "tags": "0100001111100111010100100100001000100110110110111110111110110001001100001121112222212221222111221122212121111112122221121212122112112221121121211111111111", "positions_angstrom": [[1.488, 1.186, 7.062], [3.649, 1.488, 10.037], [5.208, 3.607, 6.406], [2.001, 6.512, 8.627], [0.108, 1.765, 7.757], [2.524, 10.424, 6.836], [10.111, 2.138, 11.491], [7.123, 9.901, 14.69], [2.802, 3.289, 11.895], [3.575, 0.784, 12.602], [7.51, 1.308, 10.091], [10.142, 4.735, 8.057], [2.964, 9.984, 8.355], [9.711, 10.294, 10.146], [4.716, 9.612, 10.349], [8.446, 9.103, 15.35], [0.076, 7.246, 5.263], [2.622, 3.676, 15.971], [6.92, 10.474, 6.275], [1.342, 4.202, 14.014], [5.449, 0.636, 6.609], [6.545, 5.991, 6.548], [5.477, 6.0, 11.533], [3.738, 6.014, 6.271], [5.057, 3.62, 8.023], [6.728, 3.766, 9.795], [7.717, 6.801, 5.792], [5.443, 2.107, 5.93], [2.614, 6.814, 5.439], [1.752, 9.341, 5.905], [2.303, 7.166, 10.085], [5.653, 4.68, 9.086], [9.348, 0.839, 7.248], [1.266, 7.563, 7.631], [4.009, 5.226, 14.334], [9.539, 5.99, 7.236], [3.376, 6.123, 7.856], [6.628, 7.033, 11.127], [9.577, 3.622, 11.011], [9.103, 8.836, 6.378], [2.264, 10.275, 12.704], [0.585, 1.75, 9.275], [10.342, 3.314, 7.276], [6.179, 8.946, 13.745], [6.924, 2.627, 10.895], [9.23, 7.217, 6.192], [3.87, 2.041, 11.558], [1.672, 4.404, 12.456], [4.737, 5.264, 10.278], [9.388, 4.193, 9.47], [0.212, 0.949, 10.625], [4.172, 0.146, 9.234], [2.724, 7.271, 11.648], [8.106, 3.406, 11.743], [0.27, 4.527, 11.628], [2.46, 8.688, 12.362], [5.614, 5.062, 14.361], [7.96, 9.428, 8.472], [1.359, 0.28, 11.46], [2.164, 5.977, 12.419], [6.523, 4.466, 5.98], [3.907, 4.44, 5.843], [3.986, 0.092, 6.089], [8.114, 10.276, 9.912], [1.427, 7.761, 6.014], [8.323, 10.082, 7.046], [5.49, 2.363, 11.666], [4.346, 7.164, 11.93], [5.176, 6.732, 6.081], [1.083, 5.178, 8.667], [6.45, 5.825, 8.199], [5.37, 0.556, 8.228], [0.344, 1.006, 18.539], [0.618, 5.6, 16.9], [7.425, 4.142, 20.915], [9.747, 2.802, 15.611], [5.872, 8.773, 11.729], [3.637, 5.71, 17.028], [7.426, 7.923, 22.294], [0.43, 6.676, 20.712], [3.925, 4.148, 20.924], [5.676, 5.258, 21.198], [3.923, 7.926, 22.3], [9.075, 10.409, 19.002], [5.676, 0.014, 21.206], [0.425, 4.147, 20.924], [9.175, 1.377, 22.687], [5.95, 0.263, 18.99], [2.174, 1.382, 22.694], [3.925, 2.678, 22.318], [5.675, 1.379, 22.684], [0.457, 6.788, 18.537], [7.347, 5.701, 18.238], [4.579, 8.511, 17.897], [2.175, 9.074, 22.731], [2.175, 3.826, 22.737], [1.649, 10.431, 14.195], [2.177, 0.208, 19.102], [9.172, 3.822, 22.736], [0.428, 9.401, 20.914], [3.918, 1.428, 20.731], [6.174, 6.421, 15.102], [2.174, 6.631, 22.677], [7.532, 9.515, 11.169], [7.424, 1.424, 20.729], [9.64, 8.031, 17.572], [4.199, 2.284, 18.007], [7.026, 7.633, 17.444], [5.459, 5.713, 19.043], [2.997, 3.798, 17.845], [0.58, 0.162, 16.723], [3.913, 6.677, 20.714], [8.028, 9.436, 17.438], [0.427, 7.924, 22.299], [5.677, 9.07, 22.726], [2.175, 0.02, 21.212], [7.425, 9.397, 20.908], [2.171, 5.43, 19.115], [7.416, 0.82, 14.059], [3.923, 9.401, 20.914], [1.868, 9.121, 15.976], [0.425, 2.677, 22.318], [4.025, 0.325, 18.228], [9.176, 6.627, 22.666], [7.397, 1.904, 18.67], [9.175, 5.258, 21.198], [2.175, 5.264, 21.203], [3.764, 6.895, 18.641], [9.241, 5.492, 19.056], [5.678, 3.824, 22.737], [6.984, 3.696, 18.067], [3.422, 7.822, 15.374], [5.673, 6.63, 22.664], [0.427, 1.429, 20.731], [7.425, 2.675, 22.315], [0.939, 7.424, 15.091], [7.793, 1.015, 16.941], [9.174, 9.067, 22.724], [1.956, 7.958, 17.927], [5.298, 7.989, 16.006], [9.177, 0.014, 21.207], [1.24, 2.715, 17.822], [7.423, 6.67, 20.71], [2.391, 5.723, 15.295], [3.306, 10.449, 16.443], [6.224, 3.713, 14.958], [8.4, 5.332, 16.529], [7.736, 2.442, 15.268], [6.218, 9.789, 16.085], [1.262, 2.063, 15.389], [9.83, 3.968, 17.381], [9.378, 7.02, 15.633], [9.345, 2.477, 18.743], [5.946, 5.086, 12.738]]}, "structure_after_r2SCAN": {"cell_angstrom": [10.5, 10.5, 28.0], "elements": "O O Si Si Si Si O Si O O O Si O O O O O O O O Si Si Si Si O O O O O O O Si O O O O O O Si O Si O O O Si Si Si Si O O Si Si Si O O O Si O O O O O O Si Si Si O O O O O O Hf O O O Hf O Hf O O Hf Hf O Hf O O O O Hf O Hf Hf O O O O O O O O O O O O O O O O Hf O O Hf Hf O Hf O O O O Hf Hf Hf O Hf Hf Hf Hf O O O O O O Hf O O O O Hf Hf O O Hf O O O In O Dy In Dy O O", "tags": "0100001111100111010100100100001000100110110110111110111110110001001100001121112222212221222111221122212121111112122221121212122112112221121121211111111111", "positions_angstrom": [[1.488, 1.186, 7.062], [3.634, 1.47, 10.03], [5.208, 3.607, 6.406], [2.001, 6.512, 8.627], [0.108, 1.765, 7.757], [2.524, 10.424, 6.836], [10.095, 2.1, 11.48], [7.091, 9.588, 14.599], [2.779, 3.233, 11.855], [3.551, 0.738, 12.59], [7.505, 1.284, 10.094], [10.142, 4.735, 8.057], [2.964, 9.984, 8.355], [9.711, 10.279, 10.126], [4.717, 9.59, 10.327], [8.401, 8.757, 15.224], [0.076, 7.246, 5.263], [2.569, 3.331, 15.823], [6.92, 10.474, 6.275], [1.247, 4.113, 13.939], [5.449, 0.636, 6.609], [6.545, 5.991, 6.548], [5.469, 5.912, 11.517], [3.738, 6.014, 6.271], [5.057, 3.62, 8.023], [6.721, 3.752, 9.799], [7.717, 6.801, 5.792], [5.443, 2.107, 5.93], [2.614, 6.814, 5.439], [1.752, 9.341, 5.905], [2.306, 7.145, 10.083], [5.653, 4.68, 9.086], [9.348, 0.839, 7.248], [1.266, 7.563, 7.631], [3.94, 4.924, 14.211], [9.539, 5.99, 7.236], [3.376, 6.123, 7.856], [6.616, 6.927, 11.044], [9.56, 3.58, 10.978], [9.103, 8.836, 6.378], [2.264, 10.203, 12.67], [0.586, 1.746, 9.277], [10.342, 3.314, 7.276], [6.135, 8.667, 13.643], [6.908, 2.603, 10.889], [9.23, 7.217, 6.192], [3.857, 1.998, 11.554], [1.646, 4.336, 12.406], [4.697, 5.204, 10.268], [9.364, 4.177, 9.448], [0.212, 0.924, 10.606], [4.172, 0.146, 9.234], [2.734, 7.197, 11.642], [8.101, 3.373, 11.729], [0.26, 4.491, 11.561], [2.485, 8.632, 12.319], [5.542, 4.793, 14.293], [7.96, 9.428, 8.472], [1.351, 0.23, 11.46], [2.148, 5.909, 12.392], [6.523, 4.466, 5.98], [3.907, 4.44, 5.843], [3.986, 0.092, 6.089], [8.115, 10.256, 9.913], [1.427, 7.761, 6.014], [8.323, 10.082, 7.046], [5.478, 2.315, 11.653], [4.347, 7.071, 11.927], [5.176, 6.732, 6.081], [1.083, 5.178, 8.667], [6.45, 5.825, 8.199], [5.37, 0.556, 8.228], [0.263, 0.68, 18.452], [0.546, 5.269, 16.764], [7.336, 3.768, 20.806], [9.653, 2.489, 15.489], [5.887, 8.67, 11.638], [3.58, 5.368, 16.928], [7.337, 7.548, 22.184], [0.341, 6.302, 20.603], [3.836, 3.773, 20.815], [5.587, 4.884, 21.089], [3.834, 7.551, 22.19], [9.008, 10.059, 18.9], [5.587, -0.36, 21.097], [0.336, 3.772, 20.815], [9.086, 1.002, 22.577], [5.874, -0.072, 18.882], [2.085, 1.007, 22.584], [3.836, 2.303, 22.208], [5.586, 1.004, 22.575], [0.384, 6.427, 18.415], [7.265, 5.366, 18.106], [4.503, 8.162, 17.841], [2.086, 8.7, 22.621], [2.086, 3.452, 22.628], [1.627, 10.266, 14.152], [2.078, -0.155, 19.001], [9.083, 3.448, 22.626], [0.339, 9.026, 20.805], [3.829, 1.054, 20.622], [6.075, 6.101, 15.131], [2.085, 6.257, 22.568], [7.548, 9.451, 11.157], [7.335, 1.05, 20.62], [9.595, 7.684, 17.426], [4.092, 1.937, 17.902], [6.959, 7.328, 17.385], [5.382, 5.342, 18.931], [2.916, 3.456, 17.687], [0.498, -0.168, 16.633], [3.824, 6.302, 20.604], [8.002, 9.084, 17.33], [0.338, 7.55, 22.189], [5.588, 8.696, 22.616], [2.086, -0.354, 21.102], [7.336, 9.022, 20.798], [2.08, 5.068, 18.998], [7.401, 0.507, 13.974], [3.834, 9.027, 20.805], [1.801, 8.806, 15.92], [0.336, 2.303, 22.209], [3.943, -0.015, 18.165], [9.087, 6.252, 22.557], [7.326, 1.557, 18.568], [9.086, 4.883, 21.089], [2.086, 4.89, 21.093], [3.694, 6.528, 18.549], [9.154, 5.152, 18.94], [5.589, 3.449, 22.627], [6.943, 3.343, 17.915], [3.363, 7.511, 15.29], [5.584, 6.255, 22.555], [0.338, 1.054, 20.622], [7.336, 2.301, 22.205], [0.887, 7.165, 15.002], [7.764, 0.678, 16.844], [9.085, 8.693, 22.614], [1.885, 7.599, 17.822], [5.228, 7.71, 15.961], [9.088, -0.36, 21.098], [1.154, 2.372, 17.686], [7.334, 6.296, 20.601], [2.339, 5.469, 15.206], [3.27, 10.086, 16.377], [6.142, 3.406, 14.804], [8.335, 5.03, 16.414], [7.634, 2.13, 15.211], [6.19, 9.479, 15.996], [1.156, 1.732, 15.341], [9.735, 3.639, 17.264], [9.328, 6.685, 15.466], [9.269, 2.148, 18.653], [5.965, 4.99, 12.701]]}, "notes_on_the_results": {"known_limit": "Where our DFT code holds a lanthanide's 4f shell in the core, it uses pslibrary's PAW files with an added f projector. That projector was set by agreement with VASP, so a repeat in VASP isn't wholly independent. "}, "run_times": ["melt and quench of 2 cells with the learned potential PET-MAD, 64 runs (154 atoms): 1,740 to 5,097 s each on 4 vCPUs (AMD EPYC, Intel Xeon).", "r²SCAN relaxation in our DFT code, 128 runs (154 atoms): 79 to 1,364 s each on 16 vCPUs (AMD EPYC, Intel Xeon).", "HSE06 single point in our DFT code, 4 runs (154 atoms): 399 to 471 s each on 16 vCPUs (AMD EPYC)."]}